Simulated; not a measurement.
{"formula": "LaCrIrO6", "space_group": "P-31c", "property": "altermagnetism and spin splitting", "method": {"name": "r²SCAN+U (U = 1 eV on Cr)", "program": "dft", "known_error": "Its classing of a given order agreed with a second analysis for all 137 antiferromagnets in our tests, so it is as sure as the calculated order and structure."}, "notes": ["The values leave out spin–orbit coupling.", "The remaining notes are on the crystal's structure and ground state.", "The magnetic orders were compared without spin–orbit coupling, which is strong on Ir, and can change which is lowest.", "r²SCAN+U can choose the wrong magnetic order, or give one to a crystal that really has none."], "caution": "The crystal's structure or ground state is in some doubt; see the notes after the results.", "values": {"is_altermagnet": false, "largest_spin_moment_within_a_sphere_μB": 2.22}, "structure": {"cell": {"a": 5.145, "c": 10.314}, "sites": [["La", "2b", 0, 0, 0], ["Cr", "2c", "1/3", "2/3", 0.25], ["Ir", "2d", "2/3", "1/3", 0.25], ["O", "12i", 0.0024, 0.3732, 0.6466]], "relaxed_in": "r²SCAN+U (U = 1 eV on Cr)", "starting_structure": "a calculated one from the Open Quantum Materials Database"}, "ground_state": {"method": "r²SCAN+U", "program": "dft", "energy_above_hull_meV_per_atom": 58, "magnetic_order": "antiferromagnetic"}, "notes_on_the_results": {"notes": ["In the calculated order, spins are opposed in all of the Cr–Ir pairs at 2.97 Å. The real crystal's pattern can be another.", "It isn't an altermagnet, since an inversion takes one spin's atoms to the other's, which makes the two spins' bands the same at every k-point. None of the orders that were searched is one.", "The remaining notes are on the crystal's structure and ground state.", "The crystal has moments on Ir, which has no U, and in our tests on such compounds the gap in r²SCAN+U was typically a third of HSE06's."]}}